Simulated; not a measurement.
{"formula": "V3Ga", "space_group": "Pm-3n", "property": "the elastic constants, and the bulk, shear and Young's moduli, in a hybrid", "method": {"name": "small strains in a hybrid, starting from the crystal as relaxed in HSEsol", "program": "dft", "run_in": "HSEsol", "as_run": ["There are no reliable elastic constants in HSEsol. The change in r²SCAN's energies between the two k-meshes doesn't fit a stress that is linear in the strain, so it can't correct for the coarse k-mesh."], "in_general": "The crystal is strained slightly along each independent direction, in the hybrid that relaxed it and its own magnetic order. Each cell's atoms are relaxed on a coarse k-mesh, and r²SCAN's change of stress on a fine one corrects for that, except in a magnetic or correlated insulator, or where a strain nearly closes r²SCAN's gap. The moduli are Hill's means at 0 K. The DFT code relaxes the crystal and each strained cell's atoms, and gives the stresses. Our own scripts combine them and fit the constants.", "caveats": ["Those differ slightly, which adds to the error of any difference between the runs, and can by itself fail a check."]}, "caution": "Some of these results are doubtful; see the notes after them.", "structure": {"cell": {"a": 4.825}, "sites": [["V", "6c", 0.25, 0, 0.5], ["Ga", "2a", 0, 0, 0]], "relaxed_in": "HSEsol", "starting_structure": "a calculated one from the Materials Project"}, "values": {"bulk_modulus_in_GPa": null, "shear_modulus_in_GPa": null, "Young's_modulus_in_GPa": null}, "notes_on_the_results": {"notes": ["There are no reliable elastic constants in HSEsol. The change in r²SCAN's energies between the two k-meshes doesn't fit a stress that is linear in the strain, so it can't correct for the coarse k-mesh.", "A linear fit to the stresses all the same gives, in GPa, C₁₁ = 240, C₁₂ = 84.5, C₄₄ = 85.0 (atoms relaxed under strains of about 2%, averaged over magnetic domains). Hill's mean of those gives a bulk modulus of 136 GPa and a shear modulus of 82.0 GPa. These numbers may be far off, and don't count as results."]}, "run_times": {"this_calculation": ["r²SCAN relaxation in a fixed cell for the elastic constants, 5 runs (8 atoms, 14×14×14 k-mesh, spin-polarised): from 2.7 min (3 steps) to 32 min (7 steps) on 16 vCPUs, summing to 74 min.", "HSEsol relaxation in a fixed cell for the elastic constants, 5 runs (8 atoms, 108 k-points, spin-polarised): from 7.6 min (4 steps) to 18 min (5 steps) on 16 vCPUs, summing to 58 min.", "r²SCAN single point for the elastic constants, 9 runs (8 atoms, spin-polarised): from 7 s (108 k-points) to 16 s (175 k-points) on 4 vCPUs (AMD EPYC), summing to 1.9 min.", "r²SCAN single point for the elastic constants, 5 runs (8 atoms, 14×14×14 k-mesh, spin-polarised): 76 s to 5.5 min each on 16 vCPUs, summing to 18 min.", "HSEsol single point for the elastic constants, 4 runs (8 atoms, 175 k-points, spin-polarised): 9.7 to 19 min each on 16 vCPUs (AMD EPYC), summing to 54 min.", "Together these used 55 vCPU-hours."]}}